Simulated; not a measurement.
{"formula": "CsSn", "space_group": "I4_1/acd", "property": "orbital make-up of the electronic states", "method": {"name": "r²SCAN, with Löwdin's projections of the states", "program": "our DFT code", "known_error": "In our tests on 61 crystals, our DFT code and VASP agreed within 0.05 eV on a centre and 1 point on a share nine times in ten, but another choice of orbitals often changes a share by 10 to 60% of itself, and typically moves a centre by 0.1 eV, or by 0.3 for an early metal's d and 0.7 for a metal's p."}, "notes": ["Our DFT code projects the states on free atoms' orbitals, made orthogonal by Löwdin's method, and our own script averages over energy, so counts and shares are approximate.", "A shell's centre is the mean energy of the middle 80% of its filled states, over all its element's atoms, and its marks are the means around their 10% and 90% points. Its count includes its share of the bonds, so a formally empty shell has one too.", "Energies are from the valence-band top, and states are counted down to −17 eV. A shell may have gaps between its marks, so its centre is a mean and needn't be a level. Weight in a distant band can pull a mark far out, and the centre too.", "The shares of the highest filled and the lowest empty state are means over any states that are degenerate with them. Those within 0.3 eV can differ, since a flatter band nearby can outweigh that state.", "The empty d shell of Cs isn't projected on, so the other atoms' shares take in part of that weight.", "These states are calculated without spin–orbit coupling, which would split Cs 5p and Sn 5p."], "caution": "Some of these results are doubtful; see the notes after them.", "structure": {"origin_choice": 2, "cell": {"a": 12.257, "c": 20.059}, "sites": [["Cs", "16e", 0.1425, 0, 0.25], ["Cs", "16f", 0.1197, 0.3697, 0.125], ["Sn", "32g", 0.0623, 0.1466, 0.427]], "relaxed_in": "r²SCAN", "starting_structure": "a measured one from the Crystallography Open Database"}, "values": {"filled_shells": {"Cs 5p": {"electrons_per_atom": 6.0, "centre_eV": -9.95, "lower_mark_eV": -10.4, "upper_mark_eV": -9.6}, "Sn 5s": {"electrons_per_atom": 1.6, "centre_eV": -6.03, "lower_mark_eV": -9.1, "upper_mark_eV": -3.6}, "Sn 5p": {"electrons_per_atom": 3.0, "centre_eV": -1.23, "lower_mark_eV": -5.9, "upper_mark_eV": -0.3}}, "shares_within_0.3_eV_of_the_valence_band_top_percent": {"Sn 5p": 92, "Sn 5s": 1, "the rest": 7}, "shares_within_0.3_eV_of_the_conduction_band_bottom_percent": {"Sn 5p": 48, "Sn 5s": 3, "the rest": 49}, "shares_of_the_highest_filled_state_percent": {"Sn 5p": 95, "the rest": 5}, "shares_of_the_lowest_empty_state_percent": {"Sn 5p": 72, "the rest": 28}}, "ground_state": {"method": "r²SCAN", "program": "our DFT code", "energy_above_hull_meV_per_atom": 0, "magnetic_order": "none"}, "notes_on_the_results": {"notes": ["The highest energy at which Cs 5p holds most of the states is −9.59 eV, and the next band begins 0.40 eV above that.", "The rest of the states lies in shells that aren't named, such as most elements' outer s, or in no orbital, as between the atoms. At the conduction-band bottom it is so large that the named shells are a poor description. Most metals' empty p shells aren't projected on, so their neighbours' counts and shares take in part of that weight.", "The remaining notes are on the crystal's structure and ground state.", "At its size, the gap in r²SCAN is typically 20 to 40% too narrow, by our tests, and can be under half the real one."]}, "run_times": {"this_property": ["Our DFT code, r²SCAN single point with density of states (32 atoms, 3×3×3 k-mesh, 6×6×6 k-mesh for the density of states): 3.8 min on 16 vCPUs (Intel Xeon)."]}}